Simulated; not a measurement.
{"formula": "TaFeRuIr", "space_group": "Pmmm", "property": "Bader charges", "method": {"name": "r²SCAN, with Bader's analysis of the density", "program": "our DFT code", "known_error": "In our tests on over 100 crystals, our DFT code's and VASP's mean charges of an element differed by 0.01 e in the median, and by about 0.3 e at most, in perchlorates, where our DFT code's match a calculation with all the electrons."}, "notes": ["A Bader charge is not an oxidation state: in a salt it's usually smaller, and in an alloy it also counts how the atoms share the space.", "Our own script averages the atoms' charges, and gives any maximum of the density on a bond between two like atoms of a non-metal or metalloid to those atoms.", "Electrons between the atoms, as in an electride, count as an atom's unless the density has a maximum there.", "The values leave out spin–orbit coupling.", "The remaining notes are on the crystal's structure and ground state.", "r²SCAN puts the magnetic metals Cr, Fe and Co too low in energy beside many of their compounds, so one that has been made can seem unstable, most of all where that element is among its competing phases.", "r²SCAN can give a metal moments that are too large, or that the real one lacks, and can choose the wrong order."], "structure": {"cell": {"a": 3.524, "b": 3.997, "c": 4.08}, "sites": [["Ta", "1a", 0, 0, 0], ["Fe", "1g", 0, 0.5, 0.5], ["Ru", "1f", 0.5, 0.5, 0], ["Ir", "1d", 0.5, 0, 0.5]], "relaxed_in": "r²SCAN", "starting_structure": "a calculated one from the Alexandria database"}, "values": {"mean_charges_e": {"Ta": 1.49, "Fe": 0.44, "Ru": -0.65, "Ir": -1.29}, "mean_basin_volumes_Å3": {"Ta": 12.1, "Fe": 10.6, "Ru": 16.0, "Ir": 18.7}}, "ground_state": {"method": "r²SCAN", "program": "our DFT code", "energy_above_hull_meV_per_atom": 70, "magnetic_order": "antiferromagnetic"}, "run_times": {"this_property": ["Our DFT code, r²SCAN single point with Bader charges (8 atoms, 800 k-points, spin-polarised): 35 s on 16 vCPUs (AMD EPYC)."]}}